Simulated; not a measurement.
{"formula": "NbSiTe", "space_group": "P4/nmm", "property": "band gap", "method": {"name": "HSE06, without phonons or spin–orbit coupling, but for the values that name the coupling", "program": "dft", "known_error": "In our tests HSE06 closed several narrow gaps, of up to 0.3 eV, and an optical one of 0.75 eV. A zero can also be false where the real crystal has a lower symmetry."}, "notes": ["The calculation keeps the crystal's symmetry, so it could miss a gap that needs orbitals or charges to order, or atoms to pair."], "values": {"band_gap_eV": 0.0, "band_gap_with_spin_orbit_eV": 0.0}, "structure": {"origin_choice": 2, "cell": {"a": 3.534, "c": 10.098}, "sites": [["Nb", "2c", 0.25, 0.25, 0.1948], ["Si", "2a", 0.75, 0.25, 0], ["Te", "2c", 0.25, 0.25, 0.6635]], "relaxed_in": "r²SCAN+rVV10", "starting_structure": "a calculated one from the Alexandria database"}, "ground_state": {"method": "r²SCAN+rVV10", "program": "dft", "energy_above_hull_meV_per_atom": 28, "band_gap_eV": 0.0, "band_gap_with_spin_orbit_eV": 0.0, "magnetic_order": "none"}, "notes_on_the_results": {"notes": ["When HSE06 is made self-consistent with spin–orbit coupling, there is still no gap."]}, "run_times": {"this_property": ["HSE06 single point with band energies (6 atoms, 128 k-points, bands at 2 k-points): 24 s on 16 vCPUs (Intel Xeon).", "HSE06 single point (6 atoms, 128 k-points): 14 s on 16 vCPUs (AMD EPYC).", "r²SCAN+SOC single point with band energies (6 atoms, 200 k-points, with a search for the band edges over many further k-points): 8 s on 16 vCPUs (AMD EPYC).", "HSE06+SOC single point (6 atoms, 128 k-points): 55 s on 16 vCPUs (AMD EPYC).", "r²SCAN single point, 2 runs (6 atoms): 6 s (100 k-points) and 11 s (726 k-points) on 4 vCPUs (AMD EPYC).", "r²SCAN single point with band energies (6 atoms, 384 k-points, bands at 168 k-points): 11 s on 4 vCPUs (AMD EPYC).", "Together these used 29 vCPU-minutes."]}}